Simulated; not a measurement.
{"formula": "RbTiIBr4", "space_group": "C2/m", "property": "orbital make-up of the electronic states", "method": {"name": "r²SCAN+rVV10, with Löwdin's projections of the states", "program": "our DFT code", "known_error": "In our tests on 61 crystals, our DFT code and VASP agreed within 0.05 eV on a centre and 1 point on a share nine times in ten, but another choice of orbitals often changes a share by 10 to 60% of itself, and typically moves a centre by 0.1 eV, or by 0.3 for an early metal's d and 0.7 for a metal's p."}, "notes": ["Our DFT code projects the states on free atoms' orbitals, made orthogonal by Löwdin's method, and our own script averages over energy, so counts and shares are approximate.", "A shell's centre is the mean energy of the middle 80% of its filled states, over all its element's atoms, and its marks are the means around their 10% and 90% points. Its count includes its share of the bonds, so a formally empty shell has one too.", "Energies are from the valence-band top, and states are counted down to −17 eV. A shell may have gaps between its marks, so its centre is a mean and needn't be a level. Weight in a distant band can pull a mark far out, and the centre too.", "The shares of the highest filled and the lowest empty state are means over any states that are degenerate with them. Those within 0.3 eV can differ, since a flatter band nearby can outweigh that state.", "The rest of the states lies in shells that aren't named, such as most elements' outer s, or in no orbital, as between the atoms. Most metals' empty p shells aren't projected on, so their neighbours' counts and shares take in part of that weight.", "These states are calculated without spin–orbit coupling, which would split Br 4p, I 5p and Rb 4p.", "The remaining notes are on the crystal's structure and ground state.", "The gap of a halide in r²SCAN+rVV10 is typically 25 to 35% too narrow, by our tests."], "caution": "The crystal's structure or ground state is in some doubt; see the notes after the results.", "structure": {"cell": {"a": 16.63, "b": 7.658, "c": 9.512, "beta": 116.35}, "sites": [["Rb", "4i", 0.1716, 0, 0.2758], ["Ti", "4i", 0.1778, 0, 0.7613], ["I", "4i", 0.3311, 0, 0.7079], ["Br", "4i", 0.0561, 0, 0.8446], ["Br", "4i", 0.2853, 0, 0.0336], ["Br", "8j", 0.1223, 0.2496, 0.5992]], "relaxed_in": "r²SCAN+rVV10", "starting_structure": "a calculated one from the Alexandria database"}, "values": {"filled_shells": {"Rb 4p": {"electrons_per_atom": 6.0, "centre_eV": -9.77, "lower_mark_eV": -9.8, "upper_mark_eV": -9.7}, "Ti 3d": {"electrons_per_atom": 2.5, "centre_eV": -2.58, "lower_mark_eV": null, "upper_mark_eV": -1.6}, "I 5p": {"electrons_per_atom": 5.4, "centre_eV": -0.84, "lower_mark_eV": -2.5, "upper_mark_eV": -0.1}, "Br 4p": {"electrons_per_atom": 5.4, "centre_eV": -2.08, "lower_mark_eV": -3.3, "upper_mark_eV": -0.7}}, "shares_within_0.3_eV_of_the_valence_band_top_percent": {"I 5p": 62, "Br 4p": 35, "Ti 3d": 1, "the rest": 2}, "shares_within_0.3_eV_of_the_conduction_band_bottom_percent": {"Ti 3d": 81, "Br 4p": 14, "I 5p": 3, "the rest": 2}, "shares_of_the_highest_filled_state_percent": {"I 5p": 60, "Br 4p": 38, "Ti 3d": 1, "the rest": 1}, "shares_of_the_lowest_empty_state_percent": {"Ti 3d": 83, "Br 4p": 12, "I 5p": 1, "the rest": 3}}, "ground_state": {"method": "r²SCAN+rVV10", "program": "our DFT code", "energy_above_hull_meV_per_atom": 82, "magnetic_order": "none"}, "notes_on_the_results": {"notes": ["Part of Ti 3d lies far down, among the s bands, which pull its lower mark down to −6.0 eV, so that isn't given as a value.", "The highest energy at which Rb 4p holds most of the states is −9.67 eV, and the next band begins 5.75 eV above that.", "The remaining notes are on the crystal's structure and ground state.", "The crystal's relaxation moved far from the starting structure."]}, "run_times": {"this_property": ["Our DFT code, r²SCAN+rVV10 single point with density of states (14 atoms, 48 k-points, 448-point k-mesh for the density of states): 1.8 min on 16 vCPUs (Intel Xeon)."]}}